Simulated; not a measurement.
{"formula": "BaAlF5", "space_group": "C2/c", "property": "relaxed structure and formation energy", "method": {"name": "r²SCAN", "program": "dft", "known_error": "On oxides and halides in our tests, it missed measured formation enthalpies by 0.07 eV per atom and volumes by 1% on average. Its competing phases and elements may have used any of our builds. Put on one zero, their energies agreed within 0.13 meV per atom in nine of ten, but about one magnetic run in fifty ended in another state."}, "notes": ["DFT took every step of the relaxation. No distortion of lower symmetry was looked for, except any that an order of spins or orbitals brings, so the crystal may be unstable against one.", "The hull is built from a list of measured and predicted phases of these elements, in the same method. Most of those were relaxed by a learned potential and then loosely by DFT, which in a few left the potential's cell as it was.", "A label such as F1 counts that element's sites, in the structure's order.", "The formation energy is relative to bcc Ba, fcc Al and F₂ molecules.", "The gap of a halide in r²SCAN is typically 25 to 35% too narrow, by our tests."], "caution": "Some of these results are doubtful; see the notes after them.", "structure": {"cell": {"a": 7.36, "b": 7.279, "c": 7.328, "beta": 92.47}, "sites": [["Ba", "4e", 0, 0.4539, 0.25], ["Al", "4a", 0, 0, 0], ["F", "4e", 0, 0.0623, 0.25], ["F", "8f", -0.0474, 0.235, 0.9475], ["F", "8f", 0.2381, -0.0454, 0.4997]], "relaxed_in": "r²SCAN", "before_relaxation": {"source": "a calculated one from the Alexandria database", "space_group": "C2/c", "cell": {"a": 9.349, "b": 7.026, "c": 7.838, "beta": 112.27}, "sites": [["Ba", "4e", 0, 0.454, 0.25], ["Al", "4a", 0, 0, 0], ["F", "4e", 0, 0.0487, 0.25], ["F", "8f", 0.0118, 0.2571, 0.9718], ["F", "8f", 0.2043, 0.0158, 0.5945]]}}, "values": {"formation_energy_eV_per_atom": -4.024, "energy_above_hull_meV_per_atom": 44, "cohesive_energy_eV_per_atom": 5.46, "band_gap_eV": 7.65, "gap_is_direct": true, "least_direct_gap_eV": 7.65, "density_g_per_cm3": 4.39, "volume_Å3_per_atom": 14.01, "magnetic_order": "none", "dimensions_of_bonding": 3, "is_polar": false, "nearest_neighbours_Å": {"Al–F": 1.78, "Ba–F": 2.69}, "neighbours": {"Ba": "9 F at 2.69 to 2.85 Å", "Al": "6 F (4 at 1.78 and 2 at 1.89 Å) [AlF₆ octahedron]", "F1": "2 Al at 1.89 Å (152° apart) and 1 Ba at 2.85 Å", "F2": "1 Al at 1.78 Å and 2 Ba at 2.72 and 2.74 Å", "F3": "1 Al at 1.78 Å and 2 Ba at 2.69 and 2.71 Å"}, "shortest_distances_of_other_pairs_Å": {"Al–Al": 3.66, "Ba–Ba": 3.73, "Ba–Al": 3.78}, "lowest_mixture_of_other_formulas": [{"formula": "Ba3Al2F12", "space_group": "Pnnm", "share_of_atoms": 0.809, "formation_energy_eV_per_atom": -4.107, "structure_is_from": "the Materials Project"}, {"formula": "AlF3", "space_group": "R-3c", "share_of_atoms": 0.191, "formation_energy_eV_per_atom": -3.87, "structure_is_from": "the Materials Project"}], "energy_above_that_mixture_meV_per_atom": 38}, "measured": ["Measured on BaAlF5 (α, orthorhombic, P212121): density 4.53 g/cm³ (powder).", "Measured on BaAlF5 (P212121): volume 13.55 Å³/atom (diffraction)."], "notes_on_the_results": {"notes": ["The crystal's relaxation moved far from the starting structure.", "Through its 9 F, Ba shares faces with 2 Ba, edges with 2 Al, and corners with 6 Al. Through its 6 F, Al shares edges with 2 Ba, and corners with 6 Ba and 2 Al (Al–F–Al 152°).", "Started from a learned potential's guess instead, DFT relaxes the crystal into another form, which isn't clearly lower.", "The crystal lies 44 meV per atom above another structure of this formula, a measured one (COD 1000129) in space group P2_12_12_1. That structure has a formation energy of −4.069 eV per atom and 13.4 Å³ per atom, and is listed with 28 atoms in its primitive cell. On its own mesh of k-points, that structure's gap is 8.7 eV in r²SCAN.", "No moments survive from a start with parallel spins.", "The band gap is direct, at Γ."]}, "run_times": {"relaxation_and_ground_state": ["The learned potential PET-MAD, first guess at the structure, which DFT may not use (14 atoms): 12 s on 4 vCPUs (Intel Xeon).", "r²SCAN single point, 3 runs (14 atoms): from 19 s (45 k-points, spin-polarised) to 22 s (192 k-points) on 4 vCPUs (Intel Xeon), summing to 61 s.", "r²SCAN relaxation, 3 runs (14 atoms): from 6 s (45 k-points, 11 steps) to 12 s (196 k-points, 2 steps) on 16 vCPUs, summing to 26 s.", "r²SCAN relaxation, 2 runs (14 atoms): 12 s (30 k-points, 5 steps) and 13 s (48 k-points, 2 steps) on 4 vCPUs (Intel Xeon).", "r²SCAN single point with band energies (14 atoms, 48 k-points, bands at 78 k-points): 7 s on 16 vCPUs (Intel Xeon).", "r²SCAN single point with band energies (14 atoms, 48 k-points, bands at 5 k-points): 12 s on 4 vCPUs (Intel Xeon).", "Together these used 16 vCPU-minutes."]}}